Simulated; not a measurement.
{"formula": "IrSbTe", "space_group": "P2_13", "property": "point defect", "of": {"defect": "Te vacancy"}, "method": {"name": "r²SCAN supercell at one k-point, searched from several starting structures in PBEsol, corrected for its size, and set against HSE06's band edges", "program": "VASP 6.6.1, with our DFT code for the band edges and the permittivity, and pydefect 0.10.1 for the correction", "known_error": "Seven anion vacancies' levels were 0.6 eV from measured ones on average; formation energies were 0.5 eV off for Schottky and Frenkel pairs, nearly all in halides, and a like calculation of neutral oxygen vacancies was 0.8 eV off."}, "caution": "Some of these results are doubtful; see the notes after them.", "values": {"host_band_gap_eV": 1.26, "stable_charges": [2, 1, 0], "further_charges_may_be_stable": true, "transition_levels": [{"charges": "+2/+1", "above_valence_band_eV": 0.44, "below_conduction_band_eV": 0.82}, {"charges": "+1/0", "above_valence_band_eV": 0.55, "below_conduction_band_eV": 0.71}], "formation_energy_with_fermi_level_at_valence_band_top_eV": {"+2": 2.22, "+1": 2.65, "0": 3.2}, "formation_energy_with_fermi_level_in_mid_gap_eV": 3.2, "growth_for_these_energies": {"favours_the_defect": "most", "chemical_potentials_from_elements_at_0_K_eV": {"Te": -0.79}, "in_equilibrium_with": ["elemental Ir", "solid IrSb₂ from the Materials Project"]}, "opposite_growth": {"chemical_potentials_from_elements_at_0_K_eV": {"Te": -0.02}, "in_equilibrium_with": ["solid IrTe₃ (structure by analogy)", "solid Sb₂Te₃ from the Materials Project"], "adds_to_formation_energy_eV": 0.76}, "unpaired_electrons": {"+2": 0, "+1": 1, "0": 0}, "capture_of_a_carrier": {"charge_before": 1, "captures": "electron", "zero_phonon_line_eV": 0.71, "relaxation_energy_eV": 0.13, "mean_phonon_energy_meV": 11, "huang_rhys_factor": 12.1, "classical_barrier_to_nonradiative_capture_eV": 0.67, "emission_peak_if_radiative_eV": 0.59, "emission_width_at_300_K_eV": 0.19}}, "structure": {"cell": {"a": 6.448}, "sites": [["Ir", "4a", 0.0021, 0.0021, 0.0021], ["Sb", "4a", 0.6268, 0.6268, 0.6268], ["Te", "4a", 0.3749, 0.3749, 0.3749]], "relaxed_in": "r²SCAN", "starting_structure": "a calculated one from the Materials Project"}, "ground_state": {"method": "r²SCAN", "program": "our DFT code", "energy_above_hull_meV_per_atom": 0, "magnetic_order": "none"}, "notes_on_the_results": {"notes": ["Charges from +2 to −2 were calculated, in a supercell of 48 atoms whose images lie 11.2 Å apart. There, at one mean-value k-point, away from Γ, VASP relaxed 14 defect structures with PBEsol, and then, with r²SCAN, the best at each charge that the defect held. A relaxation stops, often at its first step in the second functional, once it is predicted to gain under 4 meV more in the first or 8 meV in the second, and that gain is counted. One that runs out of steps may have up to 50 meV left. The size correction (after Kumagai and Oba) uses a static permittivity of 23.", "Aligned by the mean electrostatic potential, HSE06's valence-band top lies 0.24 eV below r²SCAN's, and its conduction-band bottom 0.09 eV above r²SCAN's, whose gap is 0.93 eV with the supercell's settings. These values leave out spin–orbit coupling, which narrows the ground state's gap by 0.03 eV. Unless it is said below, a deep level stays put while those edges move, so its depth changes by that edge's shift.", "At a charge of 0, its 3 nearest Ir (at first 2.69 Å away) move about 0.1 Å outwards, and its nearest Sb (at first 2.81 Å away) moves about 0.4 Å inwards. At a charge of +1, with one unpaired electron and 46% of the atoms' spin on one Sb and two Ir, its 3 nearest Ir (at first 2.69 Å away) move about 0.1 Å outwards, and its nearest Sb (at first 2.81 Å away) moves about 0.15 Å inwards. At a charge of +2, its 3 nearest Ir (at first 2.69 Å away) move about 0.15 Å outwards, and its nearest Sb (at first 2.81 Å away) moves about 0.1 Å outwards.", "At a charge of +1 the defect can capture an electron from the conduction-band bottom, which frees 0.71 eV. The atoms then move, by 3.2 amu^½ Å in mass-weighted distance, and give 0.13 eV to phonons, so the emission peaks at 0.59 eV. Of that relaxation, 0.02 eV is the correction for the cell's size, mostly for the ions' polarisation beyond it. The motion and its forces are only those within the cell. By the forces that set off that motion, the phonons' mean energy is 11 meV, and so the Huang–Rhys factor is 12. That makes the band 0.09 eV wide at half its height in the cold, and 0.19 eV at 300 K. The two states' parabolas cross 0.67 eV up, which is the classical barrier to capture without light. Any error in HSE06's gap passes into these energies. Stiff modes rule the phonons' mean energy, so the Huang–Rhys factor is a lower bound. In our tests in GaN, this method's emission peaks were 0.15 to 0.9 eV too low.", "These further numbers aren't settled. A state at a charge of −1 isn't counted, since a carrier is too loosely held for this method to be trusted on its energy. If it is counted, then by r²SCAN's own states, at +2, +1, 0, −1 and −2, (0/−1) lies 0.12 eV below the conduction-band bottom. A carrier in a wide orbital is counted from its band edge there, and moves with it from r²SCAN to HSE06. The energy of so spread an electron depends on the cell. At its one k-point, the perfect crystal's lowest empty level lies 0.19 eV above the conduction-band bottom.", "The charge +1 is stable by only 0.06 eV, which is within this method's error, so it may not be stable at all.", "Another form of this crystal is 4 meV per atom lower, so this one may be unstable to a distortion that this supercell can't hold.", "The remaining notes are on the crystal's structure and ground state.", "Without spin–orbit coupling, a narrow gap in r²SCAN of a compound of Sb, Te, Hg or Tl can be too wide as well as too narrow."]}, "run_times": {"this_property": ["Our DFT code, r²SCAN single point (12 atoms, 32 k-points): 9 s on 4 vCPUs (AMD EPYC).", "Our DFT code, HSE06 single point with band energies (12 atoms, 54 k-points, bands at 3 k-points): 92 s on 16 vCPUs (AMD EPYC).", "Our DFT code, r²SCAN single point with band energies (12 atoms, 5×5×5 k-mesh, bands at 4 k-points): 13 s on 4 vCPUs (AMD EPYC).", "Our DFT code, r²SCAN DFPT Γ-point phonons, permittivity and Born charges with their ground state (12 atoms, 5×5×5 k-mesh, further k-points of its own for the field's response): 53 s on 16 vCPUs (AMD EPYC).", "pydefect, finite-size charge corrections, 16 runs: 2 to 3 s each on 4 vCPUs, summing to 39 s.", "Its runs, timed or not, include those on the perfect crystal, and any on an element, but not those behind its hull of competing phases."]}}